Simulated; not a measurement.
{"formula": "Ba2Ag4SnGe3", "space_group": "P-4m2", "property": "relaxed structure and formation energy", "method": {"name": "r²SCAN", "program": "dft", "known_error": "On alloys and other crystals with few anions or none in our tests, it missed measured formation enthalpies by 0.05 eV per atom and volumes by 1.5% on average. Its competing phases and elements may have used any of our builds. Put on one zero, their energies agreed within 0.13 meV per atom in nine of ten, but about one magnetic run in fifty ended in another state."}, "notes": ["A learned potential took the relaxation's first steps, and DFT finished it. No distortion of lower symmetry was looked for, except any that an order of spins or orbitals brings, so the crystal may be unstable against one.", "The values with spin–orbit coupling rest on a further run, with no atom moved. All the others leave it out.", "The hull is built from a list of measured and predicted phases of these elements, in the same method. Most of those were relaxed by a learned potential and then loosely by DFT, which in a few left the potential's cell as it was.", "In our tests the cohesive energies of 22 transition metals missed by 0.4 eV per atom on average, and a compound carries its elements' errors in proportion.", "The states at the Fermi level are averaged over about 0.1 eV.", "A label such as Ag1 counts that element's sites, in the structure's order.", "The formation energy is relative to bcc Ba, fcc Ag, grey Sn and diamond Ge.", "Our list of phases has no other structure of this formula, so none was compared.", "r²SCAN puts grey tin, the reference for Sn, about 0.1 eV per atom too far below white tin, the metal (against the real difference in Mehl et al., arXiv:2010.07168). So a metal's formation energy can be about 0.1 eV too high for each Sn atom, as our fit to measured intermetallics also finds, with a wide scatter. That changes its energy above the hull only where elemental Sn is a competing phase."], "structure": {"cell": {"a": 4.632, "c": 11.185}, "sites": [["Ba", "2g", 0, 0.5, 0.2405], ["Ag", "1a", 0, 0, 0], ["Ag", "1b", 0.5, 0.5, 0], ["Ag", "2g", 0, 0.5, 0.6402], ["Sn", "1c", 0.5, 0.5, 0.5], ["Ge", "1d", 0, 0, 0.5], ["Ge", "2g", 0, 0.5, 0.8773]], "relaxed_in": "r²SCAN", "before_relaxation": {"source": "a calculated one from the Alexandria database", "space_group": "P-4m2", "cell": {"a": 4.663, "c": 11.35}, "sites": [["Ba", "2g", 0, 0.5, 0.2404], ["Ag", "1a", 0, 0, 0], ["Ag", "1b", 0.5, 0.5, 0], ["Ag", "2g", 0, 0.5, 0.6409], ["Sn", "1c", 0.5, 0.5, 0.5], ["Ge", "1d", 0, 0, 0.5], ["Ge", "2g", 0, 0.5, 0.8769]]}}, "values": {"formation_energy_eV_per_atom": -0.312, "energy_above_hull_meV_per_atom": 80, "cohesive_energy_eV_per_atom": 3.36, "band_gap_eV": 0.0, "states_at_fermi_level_per_eV_per_atom": 0.44, "unenhanced_sommerfeld_coefficient_mJ_per_K2_per_mol_of_atoms": 1.03, "density_g_per_cm3": 7.21, "volume_Å3_per_atom": 24.0, "magnetic_order": "none", "formation_energy_with_spin_orbit_eV_per_atom": -0.313, "band_gap_with_spin_orbit_eV": 0.0, "states_at_fermi_level_with_spin_orbit_per_eV_per_atom": 0.44, "dimensions_of_bonding": 3, "is_polar": false, "nearest_neighbours_Å": {"Ag–Ge": 2.65, "Ag–Sn": 2.8, "Ba–Ge": 3.53}, "neighbours": {"Ba": "6 Ge (4 at 3.53 and 2 at 3.71 Å), 8 Ag (4 at 3.54 and 4 at 3.55 Å) and 2 Sn at 3.71 Å [1 more Ge at 4.06 Å]", "Ag1 and Ag2": "4 Ge at 2.69 Å, 4 Ag at 3.28 Å and 4 Ba at 3.55 Å", "Ag3": "3 Ge (1 at 2.65 and 2 at 2.80 Å), 2 Sn at 2.80 Å and 4 Ba at 3.54 Å", "Sn": "4 Ag at 2.80 Å, 4 Ge at 3.28 Å and 4 Ba at 3.71 Å [distorted cuboctahedron]", "Ge1": "4 Ag at 2.80 Å, 4 Sn at 3.28 Å and 4 Ba at 3.71 Å [distorted cuboctahedron]", "Ge2": "5 Ag (1 at 2.65 and 4 at 2.69 Å) and 4 Ba at 3.53 Å [1 more Ba at 4.06 Å]"}, "lowest_mixture_of_other_formulas": [{"formula": "BaGe2", "space_group": "Pnma", "share_of_atoms": 0.45, "formation_energy_eV_per_atom": -0.631, "structure_is_from": "the Materials Project"}, {"formula": "Ag", "share_of_atoms": 0.3}, {"formula": "BaAg2Sn2", "space_group": "I4/mmm", "share_of_atoms": 0.25, "formation_energy_eV_per_atom": -0.432, "structure_is_from": "the Materials Project"}], "energy_above_that_mixture_meV_per_atom": 80}, "notes_on_the_results": {"notes": ["No lower state came from starting with parallel or opposed spins."]}, "run_times": {"relaxation_and_ground_state": ["The learned potential PET-MAD, first guess at the structure, which DFT may not use (10 atoms): 10 s on 4 vCPUs (Intel Xeon).", "r²SCAN single point, 9 runs: from 16 s (10 atoms, 128 k-points, light settings) to 58 s (20 atoms, 64 k-points, spin-polarised, light settings) on 4 vCPUs, summing to 5.1 min.", "r²SCAN single point, 2 runs (20 atoms, 64 k-points, spin-polarised, light settings): 28 to 34 s each on 16 vCPUs (AMD EPYC).", "r²SCAN relaxation (10 atoms, 192 k-points, 4 steps): 8 s on 16 vCPUs (AMD EPYC).", "r²SCAN single point with band energies (10 atoms, 196 k-points, bands at 101 k-points): 16 s on 16 vCPUs (AMD EPYC).", "r²SCAN single point with density of states (10 atoms, 147 k-points, 1,176-point k-mesh for the density of states): 18 s on 16 vCPUs (AMD EPYC).", "r²SCAN+SOC single point with density of states (10 atoms, 147 k-points, 1,176-point k-mesh for the density of states): 55 s on 16 vCPUs (AMD EPYC).", "Together these used 64 vCPU-minutes."]}}